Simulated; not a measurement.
{"formula": "BiOBr", "space_group": "P4/nmm", "property": "the electronic and static permittivities, Born charges and optical vibrations at Γ", "method": {"name": "the dielectric response, starting from the crystal as relaxed in PBE0", "program": "our DFT code", "run_in": "PBE0", "as_run": ["Our DFT code calculated the response to a field and the vibrations at Γ by perturbation theory in PBE0, for the relaxed crystal."], "by_quantity": ["birefringence: PBE0, of the electrons alone, at long wavelengths; in size", "refractive index: PBE0, of the electrons alone, at long wavelengths"], "in_general": "Perturbation theory gives the electronic permittivity and, except in most magnets, the Born charges. Where it can't take the ground state's functional, another stands in. Harmonic vibrations give the ions' part. Against measurements, r²SCAN's electronic permittivity was typically 5% off (HSE06's 2%), at worst 31% high or 66% low, and the top frequency 3%. Across 120 crystals, r²SCAN's static permittivity was typically 4% off below 20, and 21% above. Our DFT code gives the electrons' response and force constants. A repeat uses VASP. Our own scripts take slopes where runs give only forces or Berry phases, impose symmetry and sum rules, find the modes, and apply Gonze and Lee's formulas."}, "notes": ["Our DFT code calculated the response to a field and the vibrations at Γ by perturbation theory in PBE0, for the relaxed crystal."], "values": {"electronic_permittivity": 4.95, "static_permittivity": 53.9, "refractive_index": 2.225, "birefringence": 0.483, "lowest_optical_vibration_at_Γ_in_cm⁻¹": 51, "highest_vibration_at_Γ_without_the_longitudinal_shift_in_cm⁻¹": 501, "highest_vibration_at_Γ_with_the_longitudinal_shift_in_cm⁻¹": 540}, "structure": {"origin_choice": 2, "cell": {"a": 3.905, "c": 9.172}, "sites": [["Bi", "2c", 0.25, 0.25, 0.1354], ["O", "2a", 0.75, 0.25, 0], ["Br", "2c", 0.25, 0.25, 0.6906]], "relaxed_in": "PBE0", "starting_structure": "a measured one from the Crystallography Open Database"}, "notes_on_the_results": {"notes": ["Electronic permittivity ε∞, with the ions held: 5.64 in the plane of a and b and 3.58 along c, with a mean of 4.95. Well below the gap and above the vibrations, the mean gives a refractive index of 2.225, and the birefringence is 0.483, with the lower index for a field along c.", "Born charges in e, as means over directions: Bi +4.62 (principal values +2.57, +5.65 and +5.65), O −2.95 (principal values −3.57, −3.57 and −1.72), Br −1.67 (principal values −2.08, −2.08 and −0.84).", "Static permittivity, with the ions free and the cell held: 78.2 in the plane of a and b and 5.19 along c, with a mean of 53.9. Of the 48.9 that the ions add to the mean, 43.1 comes from the vibration at 51 cm⁻¹ (kinetic energy 70% Br and 29% Bi) and 5.27 from that at 261 cm⁻¹ (94% O). The polar vibrations' mean frequency, weighted by what each adds and taken over inverse squares, is 54 cm⁻¹.", "Optical vibrations at Γ, without the longitudinal shift, in cm⁻¹: 51* (×2), 57 (×2), 73 (×2), 101, 114*, 168, 261* (×2), 386, 434 (×2), 501*. Those marked * are infrared-active. The lowest one's kinetic energy is 70% Br and 29% Bi, and the highest one's 94% O. With the field that a long polar wave brings, the highest frequency in any direction is 540 cm⁻¹."]}, "run_times": {"this_calculation": ["Our DFT code, PBE0 DFPT Γ-point phonons with their ground state (6 atoms, 64 k-points): 1.7 min on 16 vCPUs (AMD EPYC).", "Our DFT code, PBE0 single point (6 atoms, 16 k-points): 4 s on 16 vCPUs (AMD EPYC).", "Our DFT code, PBE0 DFPT permittivity and Born charges with their ground state, 2 runs (6 atoms): 48 s (16 k-points) and 1.9 min (72 k-points) on 16 vCPUs (AMD EPYC).", "Together these used 73 vCPU-minutes."]}}